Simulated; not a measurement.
{"formula": "Ag8GeS6", "space_group": "Pna2_1", "property": "relaxed structure and ground state", "method": {"name": "r²SCAN+D3", "program": "dft", "in_general": "The crystal is relaxed with density functional theory in a plane-wave PAW code, using r²SCAN+D3, with spin. That is r²SCAN, a meta-GGA functional, with the D3(BJ) correction for dispersion forces. DFT starts from a learned potential's guess (PET-MAD or PET-OMat) where that lies near the starting structure, and from the starting structure too where the guess goes far. A few collinear magnetic orders are tried wherever a moment survives, and the relaxation keeps the starting symmetry unless such an order lowers it. All this is at 0 K, for perfectly ordered crystals, without zero-point energy, spin–orbit coupling or a Hubbard U. D3 adds an attraction between pairs of atoms, whose strength goes by their elements and their numbers of neighbours. It is used with Becke–Johnson damping and without its three-body term. D4 has one, but its pair terms differ too, since they depend on charges and have other fitted numbers. In the binding between layers, chains or molecules, that difference outweighed the triples in about half of 38 crystals that we compared. For some elements the pairs' strength can change abruptly with the number of neighbours, which put steps of up to 75 meV per atom in the energies of their measured crystals as we scaled the cells. Such steps turned up with Cr, Mn, Fe, Co, Ni, Ge, Mo, Tc, Ru, Pd, In, Sn, W, Re, Tl and Pb, though seldom with some of them."}, "notes": ["The dispersion term of r²SCAN+D3 can change abruptly with an atom's number of neighbours. As we scaled measured crystals' cells, this put steps of up to 5 meV per atom in the energies of some with Ge. We didn't check this crystal or its elements' references for such a step. One could make its cell and energy wrong."], "values": {"volume_Å3_per_atom": 19.55, "density_g_per_cm3": 6.39, "formation_energy_eV_per_atom": -0.217, "band_gap_eV": 0.94, "least_direct_gap_eV": 0.94, "magnetic_order": "none"}, "structure": {"cell": {"a": 15.071, "b": 7.398, "c": 10.519}, "sites": [["Ag", "4a", 0.0127, 0.0166, 0], ["Ag", "4a", 0.0576, 0.2308, 0.2261], ["Ag", "4a", 0.0688, 0.5782, 0.9014], ["Ag", "4a", 0.0915, 0.6005, 0.5881], ["Ag", "4a", 0.1345, 0.2662, 0.7603], ["Ag", "4a", 0.22, 0.0073, 0.968], ["Ag", "4a", 0.2303, 0.8759, 0.5708], ["Ag", "4a", 0.2418, 0.6404, 0.7918], ["Ge", "4a", 0.1233, 0.7283, 0.2374], ["S", "4a", 0.0028, 0.7247, 0.1173], ["S", "4a", 0.1148, 0.8374, 0.7545], ["S", "4a", 0.1175, 0.2763, -0.0035], ["S", "4a", 0.1228, 0.4901, 0.365], ["S", "4a", 0.1286, 0.9707, 0.3628], ["S", "4a", 0.2398, 0.7293, 0.1104]], "relaxed_in": "r²SCAN+D3", "starting_structure": "a measured one from the Crystallography Open Database", "before_relaxation": {"space_group": "Pna2_1", "cell": {"a": 15.149, "b": 7.476, "c": 10.589}, "sites": [["Ag", "4a", 0.0169, 0.0104, 0], ["Ag", "4a", 0.0622, 0.2257, 0.2348], ["Ag", "4a", 0.0677, 0.5617, 0.9165], ["Ag", "4a", 0.0813, 0.5908, 0.5939], ["Ag", "4a", 0.127, 0.2231, 0.7741], ["Ag", "4a", 0.2237, 0, 0.9797], ["Ag", "4a", 0.2273, 0.8842, 0.5822], ["Ag", "4a", 0.2412, 0.6277, 0.8034], ["Ge", "4a", 0.1243, 0.7285, 0.2495], ["S", "4a", 0.0046, 0.73, 0.1295], ["S", "4a", 0.1136, 0.8131, 0.763], ["S", "4a", 0.1224, 0.2668, 0.009], ["S", "4a", 0.1225, 0.49, 0.3725], ["S", "4a", 0.1274, 0.9684, 0.3741], ["S", "4a", 0.2418, 0.7335, 0.1275]]}}, "measured": ["Measured at an unlisted temperature: a = 15.149 Å, b = 7.476 Å and c = 10.589 Å (Eulenberger, Monatshefte für Chemie - Chemical Monthly, 1977; COD 9009692). The relaxed volume is 2.2% smaller. In the measured cell, the relaxed fractional coordinates put the farthest atom 0.34 Å from its measured place. One Ag atom's 3 nearest Ag in the measured crystal lie at a mean of 3.10 Å, and in the relaxed one the same atoms lie at a mean of 2.95 Å. Either the calculation or the measurement may be at fault, since published coordinates are often much less sure than the cell."], "notes_on_the_results": {"notes": ["Relaxed Ag₈GeS₆: space group Pna2_1, 60 atoms in the primitive cell, 19.55 Å³ per atom, 6.39 g/cm³", "Neighbours: Ag1 has 4 S (2 at 2.49, 1 at 2.57 and 1 at 3.29 Å) and 2 Ag at 2.94 and 3.14 Å [AgS₄, with angles of 88 to 136°; 1 more S at 3.47 Å]. Ag2 has 4 S (2 at 2.60, 1 at 2.63 and 1 at 2.66 Å) and 4 Ag at 2.94 to 3.17 Å [AgS₄ tetrahedron, angles 95 to 118°]. Ag3 has 4 S at 2.55 to 2.96 Å and 3 Ag (1 at 2.89, 1 at 2.92 and 1 at 3.00 Å) [AgS₄, with angles of 80 to 144°]. Ag4 has 3 S (1 at 2.50, 1 at 2.53 and 1 at 2.81 Å) and 5 Ag at 2.93 to 3.18 Å. Ag5 and Ag6 have 4 S (3 at 2.48 to 2.61 and 1 at 3.02 to 3.19 Å) and 4 Ag at 2.92 to 3.22 Å. Ag7 has 4 S at 2.53 to 2.76 Å and 3 Ag (1 at 2.91, 1 at 2.93 and 1 at 3.03 Å) [AgS₄, with angles of 88 to 143°]. Ag8 has 4 S (2 at 2.44, 1 at 3.38 and 1 at 3.41 Å, the nearest two 170° apart) and 6 Ag at 2.89 to 3.30 Å [1 more S at 3.60 Å]. Ge has 4 S (3 at 2.21 and 1 at 2.23 Å) [GeS₄ tetrahedron]. S1 and S5 have 1 Ge at 2.21 to 2.23 Å and 4 Ag at 2.44 to 2.81 Å. S2 has 8 Ag (5 at 2.44 to 2.66 and 3 at 3.02 to 3.29 Å). S3 has 6 Ag at 2.49 to 2.60 Å. S4 has 1 Ge at 2.21 Å and 5 Ag (3 at 2.53 to 2.61, 1 at 2.96 and 1 at 3.38 Å). S6 has 1 Ge at 2.21 Å and 3 Ag (1 at 2.48, 1 at 2.56 and 1 at 2.69 Å). The shortest Ag–Ge distance is 3.67 Å.", "DFT ends in this structure both from the starting structure and from a learned potential's guess.", "Formation energy: −0.217 eV per atom, from fcc Ag (space group Fm-3m), Ge (space group Fd-3m) and orthorhombic S₈ (space group Fddd).", "Magnetism: no moments survive from a start with parallel spins.", "Band gap (r²SCAN+D3): 0.94 eV, direct, at Γ."]}, "run_times": {"this_calculation": ["The learned potential PET-MAD, first guess at the structure, which DFT may not use (60 atoms): 21 s on 4 vCPUs (AMD EPYC).", "r²SCAN+D3 single point, 5 runs (60 atoms): from 52 s (12 k-points, spin-polarised) to 2.5 min (36 k-points) on 16 vCPUs, summing to 9.5 min.", "r²SCAN+D3 relaxation, 2 runs (60 atoms, 6 steps): 2.6 min (16 k-points) and 4.2 min (12 k-points) on 16 vCPUs.", "r²SCAN+D3 single point with band energies, 2 runs (60 atoms, 24 k-points): 66 s (bands at 14 k-points) and 2.3 min (bands at 58 k-points) on 16 vCPUs (AMD EPYC).", "s-dftd3, D3 dispersion energies at several volumes (60 atoms): 1 s on 4 vCPUs (AMD EPYC).", "Together these used 5.3 vCPU-hours."]}}